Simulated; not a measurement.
{"formula": "CuMnTe4", "space_group": "P2_1/c", "property": "band gap", "method": {"name": "HSE06, without phonons or spin–orbit coupling", "program": "dft", "known_error": "In our tests HSE06 left no gap in two magnets that are measured to have one of about 1 eV or more."}, "notes": ["The calculation keeps the crystal's symmetry, so it could miss a gap that needs orbitals or charges to order, or atoms to pair.", "The remaining notes are on the crystal's structure and ground state.", "r²SCAN+rVV10 can give a metal moments that are too large, or that the real one lacks, and can choose the wrong order."], "values": {"band_gap_eV": 0.0}, "structure": {"cell": {"a": 6.718, "b": 6.733, "c": 6.735, "beta": 89.88}, "sites": [["Cu", "2a", 0, 0, 0], ["Mn", "2d", 0.5, 0, 0.5], ["Te", "4e", 0.1144, 0.1215, 0.6214], ["Te", "4e", 0.3739, 0.6163, 0.6155]], "relaxed_in": "r²SCAN+rVV10", "starting_structure": "a guess, made by putting other elements into another crystal's structure, and relaxing or resizing it with learned potentials"}, "ground_state": {"method": "r²SCAN+rVV10", "program": "dft", "energy_above_hull_meV_per_atom": 21, "band_gap_eV": 0.0, "band_gap_with_spin_orbit_eV": 0.0, "magnetic_order": "ferromagnetic"}, "notes_on_the_results": {"notes": ["Neither spin has a gap at the Fermi level in HSE06."]}, "run_times": {"this_property": ["HSE06 single point with band energies (12 atoms, 54 k-points, bands at 12 k-points, spin-polarised): 3.4 min on 16 vCPUs (Intel Xeon).", "HSE06 single point with band energies (12 atoms, 54 k-points, bands at 12 k-points, spin-polarised): 1.9 min on 32 vCPUs (Intel Xeon).", "PBEsol+U single point, 2 runs (12 atoms, 12 k-points, spin-polarised): 10 to 12 s each on 4 vCPUs (Intel Xeon).", "PBEsol+U search for the lowest filling of the orbitals (12 atoms, 12 k-points, spin-polarised, light settings): 32 s on 4 vCPUs (Intel Xeon).", "Together these used 2.0 vCPU-hours."]}}